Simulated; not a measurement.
{"formula": "Ti2MoZn", "space_group": "P4/mmm", "property": "orbital make-up of the electronic states", "method": {"name": "r²SCAN, with Löwdin's projections of the states", "program": "our DFT code", "known_error": "In our tests on 61 crystals, our DFT code and VASP agreed within 0.05 eV on a centre and 1 point on a share nine times in ten, but another choice of orbitals often changes a share by 10 to 60% of itself, and typically moves a centre by 0.1 eV, or by 0.3 for an early metal's d and 0.7 for a metal's p."}, "notes": ["Our DFT code projects the states on free atoms' orbitals, made orthogonal by Löwdin's method, and our own script averages over energy, so counts and shares are approximate.", "A shell's centre is the mean energy of the middle 80% of its filled states, over all its element's atoms, and its marks are the means around their 10% and 90% points. Its count includes its share of the bonds, so a formally empty shell has one too.", "In our tests against measurement (in arXiv:1505.05245 and arXiv:2007.11150), r²SCAN put the d states of Zn and Cd 1.6 to 3.2 eV too high.", "Energies are from the Fermi level, and states are counted down to −17 eV. A shell may have gaps between its marks, so its centre is a mean and needn't be a level. Weight in a distant band can pull a mark far out, and the centre too.", "Densities of states are of both spins, and are converged to about 5%, except beside narrow peaks and in dips. Those at the Fermi level are averaged over about 0.1 eV, so beside a steep edge they take in its tail.", "The rest of the states lies in shells that aren't named, such as most elements' outer s, or in no orbital, as between the atoms. Most metals' empty p shells aren't projected on, so their neighbours' counts and shares take in part of that weight."], "structure": {"cell": {"a": 4.299, "c": 3.329}, "sites": [["Ti", "2e", 0, 0.5, 0.5], ["Mo", "1a", 0, 0, 0], ["Zn", "1c", 0.5, 0.5, 0]], "relaxed_in": "r²SCAN", "starting_structure": "a calculated one from the Open Quantum Materials Database"}, "values": {"filled_shells": {"Ti 3d": {"electrons_per_atom": 3.0, "centre_eV": -1.45, "lower_mark_eV": -3.6, "upper_mark_eV": -0.3}, "Mo 4d": {"electrons_per_atom": 5.7, "centre_eV": -1.66, "lower_mark_eV": -3.3, "upper_mark_eV": -0.6}, "Zn 3d": {"electrons_per_atom": 9.9, "centre_eV": -7.19, "lower_mark_eV": -7.3, "upper_mark_eV": -7.1}}, "states_at_the_fermi_level_per_eV_per_atom": 0.92, "mean_states_per_eV_per_atom_in_ranges_from_the_fermi_level": {"−1.5 to 0 eV": 1.29, "−0.3 to 0 eV": 0.92, "0 to 0.3 eV": 0.77, "0 to 1.5 eV": 0.68}, "shares_at_the_fermi_level_percent": {"Ti 3d": 65, "Mo 4d": 15, "Zn 3d": 1, "the rest": 20}, "states_at_the_fermi_level_per_eV_per_atom_of_its_element": {"Ti 3d": 1.19, "Mo 4d": 0.55, "Zn 3d": 0.035}}, "ground_state": {"method": "r²SCAN", "program": "our DFT code", "energy_above_hull_meV_per_atom": 31, "magnetic_order": "none"}, "notes_on_the_results": {"notes": ["Within 1.5 eV of the Fermi level the density of states, per eV and atom and averaged over about 0.1 eV, is highest (2.11) at −1.25 eV. It stays above half of that from −1.48 to −0.58 eV. Within 1.5 eV of the Fermi level it is lowest (0.51) at +0.80 eV.", "The remaining notes are on the crystal's structure and ground state.", "The crystal lies 31 meV per atom above another structure of this formula, one from OQMD in space group P4/mmm too but with its atoms arranged differently."]}, "run_times": {"this_property": ["Our DFT code, r²SCAN single point with density of states (4 atoms, 704 k-points, 4,500-point k-mesh for the density of states): 32 s on 4 vCPUs (Intel Xeon)."]}}